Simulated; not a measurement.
{"formula": "LiTlHPO3", "space_group": "C2", "property": "electric field gradients and quadrupole couplings", "method": {"name": "r²SCAN+rVV10", "program": "dft", "known_error": "In our tests on 74 crystals, 83 quadrupole couplings of various elements lay typically 10% from the measured ones, and within 25% four times in five, though small ones can be far off."}, "notes": ["The gradients are for atoms at rest. Vzz is the tensor's principal value of largest size. A coupling is the size of eQVzz/h, for the isotope's tabulated quadrupole moment Q (Stone, IAEA, INDC(NDS)-0833, 2021). A site's number counts its element's sites in the structure's order.", "Spin–orbit coupling is left out, which can move the gradients at and beside Tl. In our tests it moved some heavy elements' by next to nothing, and Bi's in Bi₂Se₃ by over half.", "We haven't compared a gradient at Tl with measurement, so the known error doesn't cover it.", "Our tests had no ²H. Where water or a CH₃, NH₃ or NH₄ group turns, a measured coupling is an average, and can be far smaller.", "The remaining notes are on the crystal's structure and ground state.", "The gap in r²SCAN+rVV10 is typically 20 to 30% too narrow, by our tests.", "With spin–orbit coupling a gap in r²SCAN+rVV10 is usually too narrow, so it needn't be nearer the real one than the gap without."], "caution": "Some of these results are doubtful; see the notes after them.", "structure": {"cell": {"a": 14.194, "b": 5.006, "c": 5.317, "beta": 90.73}, "sites": [["Li", "4c", 0.2483, 0, 0.1843], ["Tl", "4c", 0.0891, 0.0319, 0.7497], ["H", "4c", 0.0568, 0.6013, 0.2177], ["P", "4c", 0.1429, 0.4919, 0.3083], ["O", "4c", 0.1362, 0.1904, 0.268], ["O", "4c", 0.1494, 0.5633, 0.5871], ["O", "4c", 0.2202, 0.6218, 0.1512]], "relaxed_in": "r²SCAN+rVV10", "starting_structure": "a measured one from the Crystallography Open Database"}, "values": {"sites": {"Li": {"Vzz_1e21_V_per_m2": -0.025, "asymmetry": 0.94, "Vzz_axis": "at 13° to its shortest bond (to O)", "isotope": "7Li", "quadrupole_coupling_size_MHz": 0.024, "highest_NQR_line_MHz": 0.014}, "Tl": {"Vzz_1e21_V_per_m2": -6.71, "asymmetry": 0.6}, "H": {"Vzz_1e21_V_per_m2": 1.64, "asymmetry": 0.01, "isotope": "2H", "quadrupole_coupling_size_MHz": 0.113, "highest_NQR_line_MHz": 0.085}, "P": {"Vzz_1e21_V_per_m2": 0.45, "asymmetry": 0.37}, "O1": {"Vzz_1e21_V_per_m2": 7.04, "asymmetry": 0.09, "isotope": "17O", "quadrupole_coupling_size_MHz": 4.36, "highest_NQR_line_MHz": 1.31}, "O2": {"Vzz_1e21_V_per_m2": 7.15, "asymmetry": 0.21, "isotope": "17O", "quadrupole_coupling_size_MHz": 4.43, "highest_NQR_line_MHz": 1.32}, "O3": {"Vzz_1e21_V_per_m2": 7.42, "asymmetry": 0.27, "isotope": "17O", "quadrupole_coupling_size_MHz": 4.59, "highest_NQR_line_MHz": 1.36}}}, "ground_state": {"method": "r²SCAN+rVV10", "program": "dft", "energy_above_hull_meV_per_atom": 1, "magnetic_order": "none"}, "notes_on_the_results": {"notes": ["Where the asymmetry is near 1, Vzz's sign and axis say little."]}, "run_times": {"this_property": ["r²SCAN+rVV10 single point with electric field gradients (14 atoms, 192 k-points): 10 s on 16 vCPUs (AMD EPYC)."]}}